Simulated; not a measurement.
{"formula": "K3Nb(O2)4", "space_group": "I-42m", "property": "spin–orbit splittings at the band edges", "method": {"name": "r²SCAN with spin–orbit coupling", "program": "dft", "known_error": "In our tests on 11 semiconductors with no atom heavier than tellurium, r²SCAN's split-off energies were typically 5% under the measured ones (in Carrier and Wei, arXiv:cond-mat/0403409), while its gaps are usually too narrow, and its spin splittings have had only one test against measurement (Sakano et al., arXiv:1205.3005)."}, "notes": ["The bands, and so the gap, were made self-consistent with spin–orbit coupling, with no atom moved.", "Coordinates of k are in the reciprocal axes of the conventional cell.", "The remaining notes are on the crystal's structure and ground state.", "In a wide-gap oxide of Ti, V, Nb, Ta, Mo or W, the gap in r²SCAN is typically 0 to 15% below the measured edge of absorption, by our tests."], "structure": {"cell": {"a": 6.814, "c": 7.749}, "sites": [["K", "2a", 0, 0, 0], ["K", "4d", 0, 0.5, 0.25], ["Nb", "2b", 0, 0, 0.5], ["O", "8i", 0.1402, 0.1402, 0.309], ["O", "8i", 0.2127, 0.2127, 0.478]], "relaxed_in": "r²SCAN", "starting_structure": "a calculated one from the Materials Project"}, "values": {"r²SCAN_gap_without_the_coupling_eV": 3.3, "r²SCAN_gap_with_the_coupling_eV": 3.3, "valence_top_at": "zone-boundary point k = (0.5, 0.5, 0)", "conduction_bottom_at": "zone-boundary point k = (0, 0, 1)", "valence_spin_splitting_meV": 0, "valence_spin_splitting_coefficient_α_eV_Å": "under 0.05", "conduction_spin_splitting_meV": 0, "conduction_spin_splitting_coefficient_α_eV_Å": "under 0.05"}, "ground_state": {"method": "r²SCAN", "program": "dft", "energy_above_hull_meV_per_atom": 95, "magnetic_order": "none"}, "notes_on_the_results": {"notes": ["Without the coupling, neither edge is a threefold level that lies clear of the other bands, so no split-off energy is given.", "Spins at the valence edge: the band's two branches lie within 1 meV of each other. Near the zone-boundary point k = (0.5, 0.5, 0) they have no splitting that is linear in k, or one with a coefficient under 0.05 eV Å.", "Spins at the conduction edge: the band's two branches lie within 1 meV of each other. Near the zone-boundary point k = (0, 0, 1) they have no splitting that is linear in k, or one with a coefficient under 0.05 eV Å. The fit gives about 0.006, which is too small to be resolved here."]}, "run_times": {"this_property": ["r²SCAN+SOC single point with band energies (12 atoms, 75 k-points, with a search for the band edges over many further k-points): 26 s on 16 vCPUs (AMD EPYC)."]}}